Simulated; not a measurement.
{"formula": "C14H30O22S2Zn", "space_group": "P-1", "property": "effective masses", "method": {"name": "r²SCAN+rVV10 without spin–orbit coupling or phonons, as the bare bands' conductivity masses, averaged over each edge's carriers at 300 K", "program": "The DFT code and BoltzTraP2 26.3.1"}, "notes": ["A carrier's mass is the harmonic mean over directions.", "The distance to the next band is the least at one k-point, among the states within 0.1 eV of the edge.", "A density-of-states mass gives the effective density of states at 300 K, and can lie under the conductivity mass where a band isn't parabolic.", "Values are capped at 50 mₑ. A heavier mass is only rough, and the interpolation's noise can make it far too light.", "Coordinates of k are in the reciprocal axes of the conventional cell.", "The remaining notes are on the crystal's structure and ground state.", "In a crystal of molecules, the gap in r²SCAN+rVV10 was typically 35 to 45% narrower than by G₀W₀ in our tests."], "values": {"electron_mass_mₑ": 7.6, "electron_masses_by_direction_mₑ": {"along b": 3.3, "at 8° from the normal to the bc plane": 11, "normal to the ab plane": "over 50"}, "electron_density_of_states_mass_mₑ": 5.8, "effective_density_of_conduction_states_at_300_K_per_cm3": 3.5e+20, "conduction_bottom_at": "zone-boundary point k = (0.5, −0.5, 0)", "distance_to_the_next_conduction_band_eV": 0.32, "hole_mass_mₑ": 10, "hole_masses_by_direction_mₑ": {"along b": 3.5, "at 8° from the normal to the bc plane": "over 50", "normal to the ab plane": "over 50"}, "hole_density_of_states_mass_mₑ": 10, "effective_density_of_valence_states_at_300_K_per_cm3": 8e+20, "valence_top_at": "zone-boundary point k = (0, 0.5, −0.5)", "distance_to_the_next_valence_band_eV": 0.32}, "structure": {"cell": {"a": 6.469, "b": 6.934, "c": 14.426, "alpha": 93.08, "beta": 97.36, "gamma": 102.87}, "sites": [["Zn", "1a", 0, 0, 0], ["H", "2i", 0.0948, 0.0955, 0.1921], ["H", "2i", 0.1003, 0.5225, 0.1317], ["H", "2i", 0.184, 0.7425, 0.2915], ["H", "2i", 0.2155, 0.2969, 0.9237], ["H", "2i", 0.2068, 0.8805, 0.6543], ["H", "2i", 0.2582, 0.3459, 0.0312], ["H", "2i", 0.2196, 0.7181, 0.0193], ["H", "2i", 0.2785, 0.0245, 0.1476], ["H", "2i", 0.3013, 0.8535, 0.9386], ["H", "2i", 0.3571, 0.3927, 0.5594], ["H", "2i", 0.3484, 0.6043, 0.1563], ["H", "2i", 0.42, 0.8719, 0.4404], ["H", "2i", 0.4084, 0.8274, 0.8042], ["H", "2i", 0.4193, 0.3359, 0.3391], ["H", "2i", 0.4103, 0.0544, 0.8192], ["C", "2i", 0.0565, 0.2612, 0.4756], ["C", "2i", 0.1014, 0.3337, 0.6431], ["C", "2i", 0.118, 0.7404, 0.3569], ["C", "2i", 0.1474, 0.2614, 0.3875], ["C", "2i", 0.1649, 0.8161, 0.5245], ["C", "2i", 0.1876, 0.3351, 0.5601], ["C", "2i", 0.2504, 0.8132, 0.4402], ["O", "2i", 0.0372, 0.2003, 0.3105], ["O", "2i", 0.1215, 0.007, 0.1428], ["O", "2i", 0.1451, 0.4269, 0.8225], ["O", "2i", 0.1776, 0.7992, 0.9698], ["O", "2i", 0.2533, 0.2401, 0.9822], ["O", "2i", 0.2336, 0.5456, 0.1052], ["O", "2i", 0.2953, 0.8953, 0.6029], ["O", "2i", 0.3556, 0.3318, 0.3985], ["O", "2i", 0.4063, 0.6154, 0.7348], ["O", "2i", 0.4146, 0.2773, 0.762], ["O", "2i", 0.4529, 0.9441, 0.8496], ["S", "2i", 0.2759, 0.4182, 0.7483]], "relaxed_in": "r²SCAN+rVV10", "starting_structure": "a measured one from the Crystallography Open Database"}, "ground_state": {"method": "r²SCAN+rVV10", "program": "dft", "energy_above_hull_meV_per_atom": 94, "magnetic_order": "none"}, "notes_on_the_results": {"notes": ["Electrons, whose edge lies at the zone-boundary point k = (0.5, −0.5, 0): 3.26 mₑ along b, 11.2 at 8° from the normal to the bc plane and 2500 normal to the ab plane, with a harmonic mean of 7.57. Their density-of-states mass, with all bands and valleys, is 5.78 mₑ. At the edge's own wavevector, the next band lies 0.52 eV higher. Among the states within 0.1 eV of the edge, that vertical distance falls to about 0.32 eV.", "The valence band comes within 0.02 eV of its top at the zone-boundary point k = (0.5, −0.5, 0) too.", "Holes, whose edge lies at the zone-boundary point k = (0, 0.5, −0.5): 3.45 mₑ along b, 580 at 8° from the normal to the bc plane and 34000 normal to the ab plane, with a harmonic mean of 10.3. Their band comes within 0.02 eV of that edge at the zone-boundary point k = (0.5, −0.5, 0), where the gap counts as direct. Their density-of-states mass, with all bands and valleys, is 10.1 mₑ. At the edge's own wavevector, the next band lies 0.59 eV lower. Among the states within 0.1 eV of the edge, that vertical distance falls to about 0.32 eV.", "The remaining notes are on the crystal's structure and ground state.", "Its volume ends 7% smaller than in the measured structure from which it began. The calculation leaves out thermal and zero-point expansion."], "on_the_method": {"known_error": "We have no test on crystals of molecules or on bands as narrow as its electrons' and holes', whose masses depend strongly on the functional, and whose real carriers often hop as small polarons."}}, "run_times": {"this_property": ["r²SCAN+rVV10 single point with band energies, 4 runs (69 atoms, 18 k-points): from 40 s (bands at 51 k-points) to 1.7 min (bands at 320 k-points) on 16 vCPUs (Intel Xeon), summing to 5.0 min.", "BoltzTraP2, band interpolation and Boltzmann transport (69 atoms, 4 bands, 314 irreducible k-points): 4 s on 4 vCPUs (AMD EPYC).", "Together these used 81 vCPU-minutes."]}}